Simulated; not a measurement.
{"formula": "Fe3Pt", "space_group": "Pmmm", "property": "magnetic ground state among collinear orders", "method": {"name": "r²SCAN", "program": "dft", "known_error": "On metals of V to Ni other than oxides and halides in our tests, it told rightly whether a magnet has a net moment or is an antiferromagnet in 82 of 96, made strong magnets' net moments 14% too large on average, and gave moments to 13 of 22 that have no magnetic order. Its competing phases and elements may have used any of our builds. Put on one zero, their energies agreed within 0.13 meV per atom in nine of ten, but about one magnetic run in fifty ended in another state."}, "notes": ["The moments are spins alone, and a site's is that within a sphere whose radius is about 0.4 of its atom's shortest bond.", "A label such as Fe1 counts that element's sites, in the structure's order.", "The values with spin–orbit coupling rest on a further run, with no atom moved and the spins started along c. All the others leave it out.", "Moments that are too large can reverse the polarisation's sign, as they do in iron.", "r²SCAN puts the magnetic metals Cr, Fe and Co too low in energy beside many of their compounds, so one that has been made can seem unstable, most of all where that element is among its competing phases.", "In our tests r²SCAN made most magnetic metals' net moments too large, a few by over half. A weak moment can be several times too large, and even a large one may not be real."], "caution": "Some of these results are doubtful; see the notes after them.", "structure": {"cell": {"a": 2.804, "b": 3.16, "c": 5.853}, "sites": [["Fe", "1a", 0, 0, 0], ["Fe", "2t", 0.5, 0.5, 0.2338], ["Pt", "1c", 0, 0, 0.5]], "relaxed_in": "r²SCAN", "starting_structure": "a calculated one from the Alexandria database"}, "values": {"magnetic_order": "ferromagnetic", "kind_of_order_is_decided_in_this_method": true, "net_moment_μB_per_formula_unit": 9.27, "magnetisation_T": 2.08, "site_moments_μB": {"Fe1": 2.83, "Fe2": 3.15, "Pt": 0.47}, "spin_polarisation_at_fermi_level_percent": -55, "with_spin_orbit": {"sizes_of_spin_moments_μB": {"Fe": {"from": 2.83, "to": 3.14}, "Pt": 0.46}, "net_spin_moment_μB_per_formula_unit": 9.23}, "without_it_on_the_same_k_points": {"sizes_of_spin_moments_μB": {"Fe": {"from": 2.83, "to": 3.14}, "Pt": 0.47}, "net_spin_moment_μB_per_formula_unit": 9.25}, "list_of_orders": [{"order": "parallel spins", "energy_meV_per_magnetic_atom": 0}, {"order": "spins opposed in none of the Fe1–Fe2 pairs at 2.52 Å, none of the Fe2–Fe2 pairs at 2.74 Å and all at 3.06 Å", "energy_meV_per_magnetic_atom": 8.6}, {"order": "spins opposed in half of the Fe1–Fe2 pairs at 2.52 Å, all of the Fe2–Fe2 pairs at 2.74 Å and all at 3.06 Å", "energy_meV_per_magnetic_atom": 252}, {"order": "spins opposed in all of the Fe1–Fe2 pairs at 2.52 Å, none of the Fe2–Fe2 pairs at 2.74 Å and none at 3.06 Å", "energy_meV_per_magnetic_atom": 529}]}, "measured": ["Measured on Fe3Pt (Cu3Au type, Pm-3m): ordered moment 0.5 μB (for Pt, 4.2 K, atomically ordered).", "Measured on Fe3Pt (ordered fcc, Pm-3m): ordered moment 0.5 μB (for Pt).", "Measured on Fe3Pt (Cu3Au (L1_2) type, ordered, Pm-3m): saturation moment per atom 2.2 μB (extrapolated to 0 K, magnetization).", "Measured on Fe0.75Pt0.25 (Pm-3m): saturation moment per atom 2.15 μB.", "Measured on Fe3Pt (Cu3Au type, Pm-3m): saturation moment per atom 2.24 μB (0 K, ordered state)."], "ground_state": {"method": "r²SCAN", "program": "dft", "energy_above_hull_meV_per_atom": 31}, "notes_on_the_results": {"notes": ["By their coarse meshes of k-points, the list's energies can be several meV off.", "The polarisation is averaged over about 0.1 eV, and is negative since it favours the minority spin.", "The crystal's relaxation moved far from the starting structure.", "The crystal's relaxation began in space group P2/m with 4 atoms in the primitive cell, and ended within 0.03 Å of the higher symmetry of space group Pmmm.", "The crystal lies 31 meV per atom above another structure of this formula, one from Alexandria in space group Pm-3n.", "This is the lowest state found from 32 collinear starts. The list's distances and energies, per Fe, are from rougher runs with fewer k-points, on one structure close to the final one. With the two compared states relaxed and with the full k-points, the best other state lies 10.6 meV per Fe higher. The list leaves out further states, from +283 up."]}}